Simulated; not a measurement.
{"formula": "Zn3Sb2", "space_group": "C2/m", "property": "surface energy and work function", "of": {"face": "(1 0 0)", "termination": "Zn, with Sb at 1.05 Å beneath it as cut"}, "method": {"name": "r²SCAN+rVV10 on a slab", "program": "our DFT code", "known_error": "In our r²SCAN tests, work functions were 0.2 eV too low on average and up to 0.7 (37 faces of 16 crystals), and five elements' mean surface energies within 21% of measurement; compounds' are untested."}, "notes": ["The surface stress is rough: in our test on one face of a metal, it went from 0.8 to 1.9 N/m with the mesh and the thickness.", "The cut breaks 6.0 Zn–Sb (2.64 Å) and 3.0 Zn–Zn (2.63 Å) bonds per nm², for the two new faces together.", "The slab is bare and stoichiometric. A learned potential (PET-OMat) chose its cut and starting positions, from which r²SCAN+rVV10 relaxed it, with its middle held. A reconstruction may have been missed, and no other thickness was tried.", "The values leave out spin–orbit coupling."], "caution": "The crystal's structure or ground state is in some doubt; see the notes after the results.", "values": {"surface_energy_J_per_m2": 0.65, "work_function_eV": 3.96, "tensile_surface_stress_averaged_over_directions_N_per_m": -0.4, "outer_atoms_move_out_from_slab_middle_A": {"Zn": -0.29}}, "structure": {"cell": {"a": 16.453, "b": 4.404, "c": 7.574, "beta": 115.76}, "sites": [["Zn", "4i", 0.0398, 0, 0.3827], ["Zn", "4i", 0.2109, 0, 0.547], ["Zn", "4i", 0.3622, 0, 0.0239], ["Sb", "4i", 0.1382, 0, 0.8018], ["Sb", "4i", 0.3894, 0, 0.7106]], "relaxed_in": "r²SCAN+rVV10", "starting_structure": "a calculated one from the Open Quantum Materials Database", "slab": {"atoms": 20, "thickness_A": 14.8, "surface_cell": {"a": 4.4, "b": 7.57, "gamma": 90.0}}}, "ground_state": {"method": "r²SCAN+rVV10", "program": "our DFT code", "energy_above_hull_meV_per_atom": 23, "magnetic_order": "none"}, "notes_on_the_results": {"notes": ["Another cut of this face gives 0.63 J/m².", "The remaining notes are on the crystal's structure and ground state.", "Only estimates put some other structures of this formula higher, so one may still be lower. They rest partly on stored DFT results in ABINIT's r²SCAN and our DFT code's r²SCAN, shifted by a fit to the scale of our DFT code's r²SCAN+rVV10, and partly on a structure that a learned potential relaxed, and DFT didn't.", "The ground state's bands, in r²SCAN+rVV10, touch or overlap only slightly, and that functional can close a real gap."]}, "run_times": {"this_property": ["The learned potential PET-OMat, first guess at the structure, which DFT may not use (10 atoms): 9 s on 4 vCPUs (AMD EPYC).", "The learned potential PET-OMat, screening and relaxations of candidate slabs, 3 runs (at most 112 atoms): from 56 s (1 face) to 5.4 min (15 faces) on 16 vCPUs (AMD EPYC), summing to 7.5 min.", "Our DFT code, r²SCAN+rVV10 relaxation in a fixed cell, 4 runs (cell with vacuum): from 29 s (20 atoms, 45 k-points, 6 steps) to 92 s (30 atoms, 25 k-points, 11 steps) on 16 vCPUs (AMD EPYC), summing to 3.4 min.", "Our DFT code, r²SCAN+rVV10 single point, 7 runs: from 30 s (10 atoms, 896 k-points) to 56 s (30 atoms, 56 k-points, cell with vacuum) on 16 vCPUs (AMD EPYC), summing to 4.5 min.", "Our DFT code, r²SCAN+rVV10 single point with band energies, 2 runs (cell with vacuum): 60 s (20 atoms, 91 k-points, bands at 32 k-points) and 74 s (30 atoms, 56 k-points, bands at 20 k-points) on 16 vCPUs (AMD EPYC).", "Together these used 4.7 vCPU-hours.", "These runs were for 4 cuts of its faces together."]}}